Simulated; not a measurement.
{"formula": "BaZn2In2", "space_group": "I4/mmm", "property": "electric field gradients and quadrupole couplings", "method": {"name": "r²SCAN", "program": "dft", "known_error": "In our tests on 74 crystals, 83 quadrupole couplings of various elements lay typically 10% from the measured ones, and within 25% four times in five, though small ones can be far off."}, "notes": ["The gradients are for atoms at rest. Vzz is the tensor's principal value of largest size. A coupling is the size of eQVzz/h, for the isotope's tabulated quadrupole moment Q (Stone, IAEA, INDC(NDS)-0833, 2021).", "Spin–orbit coupling is left out, which can move the gradients at and beside In. In our tests it moved some heavy elements' by next to nothing, and Bi's in Bi₂Se₃ by over half.", "The remaining notes are on the crystal's structure and ground state.", "Another structure of this formula, one from OQMD in space group I4/mmm too but with its atoms arranged differently, lies 32 meV per atom below the crystal."], "caution": "Some of these results are doubtful; see the notes after them.", "values": {"sites": {"Ba": {"Vzz_1e21_V_per_m2": 3.05, "asymmetry": 0.0, "isotope": "137Ba", "quadrupole_coupling_size_MHz": 17.4, "highest_NQR_line_MHz": 8.7}, "Zn": {"Vzz_1e21_V_per_m2": -2.25, "asymmetry": 0.0, "isotope": "67Zn", "quadrupole_coupling_size_MHz": 6.63, "highest_NQR_line_MHz": 1.99}, "In": {"Vzz_1e21_V_per_m2": 4.08, "asymmetry": 0.0, "Vzz_axis": "along c (towards a neighbouring In)", "isotope": "115In", "quadrupole_coupling_size_MHz": 76.1, "highest_NQR_line_MHz": 12.7}}}, "structure": {"cell": {"a": 4.743, "c": 11.498}, "sites": [["Ba", "2a", 0, 0, 0], ["Zn", "4d", 0, 0.5, 0.25], ["In", "4e", 0, 0, 0.3718]], "relaxed_in": "r²SCAN", "starting_structure": "a calculated one from the Open Quantum Materials Database"}, "ground_state": {"method": "r²SCAN", "program": "dft", "energy_above_hull_meV_per_atom": 68, "magnetic_order": "none"}, "notes_on_the_results": {"notes": ["By Löwdin's projections, In's p orbital along the axis of Vzz holds 0.82 electrons, and the two across it 0.95 each on average. These counts move charge from anions to cations, so they compare only between sites with like neighbours, and to about 0.03 electron. In our tests an imbalance of under 0.2 electron followed the gradient poorly.", "At Ba and Zn, a coarser mesh of k-points may change the gradient by up to a quarter, or by 0.04 × 10²¹ V/m² where it is small."]}, "run_times": {"this_property": ["r²SCAN single point with electric field gradients, 2 runs (5 atoms): 25 s (1,600 k-points) and 38 s (3,087 k-points) on 4 vCPUs (Intel Xeon).", "r²SCAN single point (5 atoms, 864 k-points): 21 s on 4 vCPUs (Intel Xeon).", "Together these used 5.6 vCPU-minutes."]}}